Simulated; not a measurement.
{"material": "amorphous SiO₂/largely crystalline HfO₂ with an oxide layer of 50% Be and 50% V, at 10.9×10¹⁴ cations/cm²", "family": "thinner and thicker dipole layers between amorphous silica and largely crystalline hafnia", "design": {"dopant": "V", "codopant": "Be", "share": 50, "cations": 12}, "added_cations_1e14_per_cm2": {"Be": 5.44, "V": 5.44}, "method": "Learned potentials made this structure. NEP89 quenched the two films, and PET-MAD relaxed them, and then, with every mass set to 25 u, melted the middle of the stack at 5000 K, held it at 3200 K for 4.5 ps, cooled it to 1400 K in 9 ps and then to 100 K, and relaxed it. r²SCAN at 500 eV (PAW, Γ point, dipole correction) then relaxed it for up to 12 steps, towards 0.12 eV/Å. Atoms tagged 0 stayed where the potentials put them, and those tagged 2 moved as one body. The undoped stacks' and crystalline oxides' values were calculated beforehand in the DFT code, with the same PAW files. A threshold shift is the vacuum step of a blank, which is the same stack with a layer of HfO₂, less this stack's. The blank's layer has as many cations as this one. What HSE06 adds to the blank is taken from a blank with eight. No cell was tested for whether bonds still join the silica to the hafnia.", "check_against_measurements": "At this dose the method failed its check. With La, Al and Y, mean shifts from the blank were 0.37 V off, where predicting no shift gives 0.29, though the three came out in the measured order. From the stack with no layer, which wasn't the check's zero, they were 0.20 V off. The measured values were interpolated or scaled from other doses, and the other elements and quantities are unchecked at this one. No measured shift was compared for Be. No measured shift was compared for V.", "limits": "There is no silicon channel, gate metal or fixed charge, and the layer was put at the interface by hand. The potentials have no explicit long-range electrostatics. PET-MAD's energies favour large dipoles more than r²SCAN's do, so it probably exaggerates differences between layers. The slab's free faces can set its gap. The melt's height is fixed by an assumed volume for each oxide, which the added thickness mostly repeats.", "note": "This is one small glass. Its step scatters from glass to glass by 0.6 to 1.2 V, depending on the layer, so only the mean of many is a prediction. A state's shares are as the DFT code divides it among the atoms, and another division would give other shares.", "zero_of_the_shifts": "The blank only adds HfO₂ to HfO₂, which should shift nothing, yet its vacuum step lies 0.41 ± 0.05 V from that of the stack with no layer, for an unknown cause. So the zero of these shifts is unsure by about that much, and those from the blank were mostly more negative than the measured ones. This layer's mean shift is negative from the blank and positive from the stack with no layer, so the calculation doesn't show which way it moves a threshold.", "threshold_shift_of_all_cells_V": {"mean": -0.042, "standard_error": 0.078, "cells": 124, "mean_from_the_stack_with_no_layer": 0.357}, "r2SCAN": {"vacuum_step_hafnia_less_silica_eV": -1.175, "slab_gap_eV": 2.156, "highest_filled_state_shares": {"O": 0.94, "Si": 0.04, "Hf": 0.0, "Be": 0.01, "V": 0.0}, "lowest_empty_state_shares": {"O": 0.26, "Si": 0.0, "Hf": 0.01, "Be": 0.0, "V": 0.73}, "threshold_shift_V": 0.107, "largest_force_left_eV_per_angstrom": 0.098, "dopants": {"Be": {"effective_coordination_number": 3.14, "oxygen_bond_angstrom": 1.556, "share_of_its_oxygens_on_Si": 0.5, "share_of_its_oxygens_on_Hf": 0.21}, "V": {"effective_coordination_number": 4.06, "oxygen_bond_angstrom": 1.74, "share_of_its_oxygens_on_Si": 0.29, "share_of_its_oxygens_on_Hf": 0.5}}, "Si_O_Si_bridges": 41, "oxygens_on_one_Si": 14, "O_O_bonds": 0}, "structure_from_the_learned_potentials": {"cell_angstrom": [10.5, 10.5, 30.0], "elements": "O O Si O Si O Si O O O O Si O Si O O Si O O O O O O Si O O O O Si O O O Si Si Si O O Si O O Si O Si O O Si Si O O Si O Si Si O Si Si O O O O O O O O O O O Si O O Si Si Hf O O Hf O Hf Hf O O O O O O Hf O Hf O O O O O Hf Hf O Hf Hf O O Hf Hf O O Hf Hf Hf O O Hf O Hf O O O O O O Hf Hf O O O Hf O Hf O O O O O O O O O O O O Hf O O O Hf Hf Be V Be Be O O Be O Be V V Be O V O O V O O O O O O O O O O O O O V O O", "tags": "111000110001001010101111110011110111101001001100010100001011100110110101222222112212222211212222122111211211212111222212121211211121111121121121111111111111111111111111111111111", "positions_angstrom": [[6.805, 2.927, 10.566], [2.565, 4.992, 10.103], [1.42, 5.873, 10.867], [10.055, 2.446, 9.082], [4.059, 4.326, 6.132], [10.076, 6.903, 7.924], [3.051, 7.169, 12.959], [7.852, 1.657, 12.556], [9.13, 8.247, 6.045], [6.52, 6.773, 7.887], [8.006, 0.011, 5.977], [4.088, 8.077, 10.077], [5.602, 4.932, 6.066], [1.937, 6.441, 5.824], [1.199, 7.185, 9.887], [5.473, 0.71, 6.714], [3.524, 5.658, 15.494], [7.048, 4.171, 8.119], [6.799, 7.281, 12.225], [9.766, 10.467, 7.83], [9.438, 0.583, 10.382], [5.705, 8.313, 10.12], [3.405, 9.403, 9.474], [3.015, 0.496, 9.479], [5.124, 4.729, 9.752], [9.428, 6.986, 11.928], [3.003, 5.303, 5.286], [2.064, 6.485, 7.449], [8.264, 0.132, 12.65], [6.781, 4.078, 13.006], [1.464, 0.67, 9.824], [4.729, 9.144, 15.551], [3.913, 1.186, 6.558], [8.049, 6.829, 11.151], [6.688, 4.299, 9.734], [1.37, 3.795, 13.666], [1.77, 6.382, 12.384], [9.46, 9.825, 6.34], [3.933, 6.885, 9.009], [7.665, 1.368, 8.172], [1.809, 9.397, 6.081], [8.113, 7.735, 9.802], [6.841, 5.403, 7.063], [6.835, 9.361, 8.09], [7.626, 9.623, 11.653], [0.267, 1.582, 10.357], [6.793, 7.977, 8.946], [0.389, 10.054, 5.556], [3.007, 0.001, 5.849], [4.438, 0.675, 12.242], [3.948, 2.685, 5.84], [3.769, 5.254, 9.059], [1.074, 7.456, 8.285], [0.328, 6.162, 5.519], [9.141, 1.09, 8.846], [9.542, 6.713, 6.397], [5.285, 1.992, 12.584], [3.537, 4.511, 7.613], [3.806, 1.064, 10.771], [3.407, 0.581, 13.562], [0.656, 2.286, 11.717], [3.166, 1.264, 8.004], [1.465, 8.93, 7.644], [9.912, 10.453, 13.019], [3.773, 7.579, 11.573], [2.218, 7.992, 5.319], [9.386, 3.71, 13.171], [6.67, 2.703, 12.196], [8.254, 5.712, 6.284], [7.843, 8.589, 16.922], [6.946, 0.243, 7.22], [0.251, 3.68, 12.433], [9.804, 8.82, 24.277], [2.801, 2.323, 22.708], [8.05, 4.727, 24.703], [8.053, 0.913, 23.188], [9.799, 2.325, 22.705], [4.552, 0.913, 23.191], [4.425, 5.37, 19.038], [8.086, 1.124, 21.084], [2.801, 7.571, 22.692], [1.052, 9.965, 24.709], [7.894, 4.062, 17.523], [8.056, 9.969, 24.709], [9.803, 5.044, 22.889], [6.303, 8.822, 24.281], [6.301, 10.298, 22.899], [1.054, 6.159, 23.171], [8.444, 3.449, 20.263], [1.018, 6.408, 20.996], [4.549, 9.968, 24.714], [2.752, 6.732, 19.077], [9.808, 7.571, 22.689], [2.803, 3.576, 24.29], [6.302, 3.58, 24.285], [8.05, 2.283, 24.66], [2.632, 2.486, 20.666], [9.801, 3.577, 24.287], [9.804, 10.298, 22.893], [2.646, 4.359, 17.992], [4.33, 0.207, 19.008], [5.75, 7.914, 16.819], [4.554, 2.281, 24.665], [3.322, 4.302, 20.358], [7.962, 5.194, 19.402], [1.053, 0.912, 23.187], [9.897, 1.948, 20.455], [0.674, 8.933, 20.416], [1.052, 7.523, 24.647], [9.455, 8.026, 20.741], [1.053, 4.721, 24.705], [1.332, 5.134, 19.417], [2.592, 8.469, 13.821], [4.691, 6.536, 20.888], [6.302, 5.044, 22.883], [8.055, 7.529, 24.642], [6.298, 2.324, 22.704], [2.804, 5.041, 22.891], [2.48, 8.122, 20.476], [8.053, 6.162, 23.169], [1.868, 5.75, 15.567], [4.554, 4.726, 24.705], [8.164, 6.28, 21.065], [2.802, 8.82, 24.279], [1.138, 1.094, 21.142], [5.964, 8.056, 20.362], [1.048, 2.278, 24.662], [6.212, 6.668, 18.677], [6.72, 2.223, 15.981], [2.591, 9.716, 18.727], [6.304, 7.574, 22.69], [4.311, 9.227, 20.615], [0.832, 3.47, 20.403], [10.319, 1.081, 18.71], [8.314, 5.954, 13.935], [0.311, 4.761, 11.215], [4.556, 7.528, 24.642], [7.748, 8.936, 20.649], [6.598, 2.436, 20.593], [2.802, 10.296, 22.895], [4.297, 1.358, 17.006], [4.593, 1.433, 20.799], [4.553, 6.16, 23.17], [0.995, 10.474, 17.613], [6.863, 6.719, 13.653], [1.453, 3.996, 15.375], [7.995, 6.351, 15.372], [9.414, 7.019, 13.419], [10.418, 4.042, 16.007], [2.282, 10.18, 15.916], [9.441, 4.662, 17.111], [5.027, 3.805, 17.572], [8.166, 4.487, 13.373], [9.219, 7.745, 17.321], [6.553, 2.879, 17.394], [6.303, 8.878, 11.76], [0.171, 8.622, 17.494], [3.344, 9.775, 14.73], [1.901, 2.394, 16.269], [10.208, 0.114, 15.9], [9.538, 9.791, 14.59], [5.539, 9.178, 18.416], [5.131, 9.745, 12.271], [6.615, 6.994, 15.185], [4.329, 6.408, 16.703], [7.62, 5.378, 10.526], [7.88, 10.14, 14.276], [9.742, 8.066, 14.55], [10.026, 4.962, 18.553], [9.012, 6.18, 16.499], [3.934, 6.275, 14.014], [6.365, 1.642, 18.731], [2.843, 1.833, 18.773], [8.962, 7.192, 18.91], [3.378, 2.772, 17.146], [6.128, 4.298, 19.867], [3.528, 4.011, 15.52]]}, "structure_after_r2SCAN": {"cell_angstrom": [10.5, 10.5, 30.0], "elements": "O O Si O Si O Si O O O O Si O Si O O Si O O O O O O Si O O O O Si O O O Si Si Si O O Si O O Si O Si O O Si Si O O Si O Si Si O Si Si O O O O O O O O O O O Si O O Si Si Hf O O Hf O Hf Hf O O O O O O Hf O Hf O O O O O Hf Hf O Hf Hf O O Hf Hf O O Hf Hf Hf O O Hf O Hf O O O O O O Hf Hf O O O Hf O Hf O O O O O O O O O O O O Hf O O O Hf Hf Be V Be Be O O Be O Be V V Be O V O O V O O O O O O O O O O O O O V O O", "tags": "111000110001001010101111110011110111101001001100010100001011100110110101222222112212222211212222122111211211212111222212121211211121111121121121111111111111111111111111111111111", "positions_angstrom": [[6.792, 2.95, 10.512], [2.572, 5.031, 10.082], [1.414, 5.908, 10.823], [10.055, 2.446, 9.082], [4.059, 4.326, 6.132], [10.076, 6.903, 7.924], [2.976, 7.268, 12.864], [8.049, 1.748, 12.378], [9.13, 8.247, 6.045], [6.52, 6.773, 7.887], [8.006, 0.011, 5.977], [4.067, 8.1, 10.001], [5.602, 4.932, 6.066], [1.937, 6.441, 5.824], [1.202, 7.233, 9.88], [5.473, 0.71, 6.714], [3.467, 5.81, 15.354], [7.048, 4.171, 8.119], [6.79, 7.376, 12.154], [9.766, 10.467, 7.83], [9.458, 0.581, 10.387], [5.682, 8.31, 10.085], [3.407, 9.44, 9.424], [3.035, 0.526, 9.468], [5.131, 4.799, 9.748], [9.41, 7.076, 11.948], [3.003, 5.303, 5.286], [2.064, 6.485, 7.449], [8.365, 0.187, 12.354], [6.772, 4.056, 12.964], [1.496, 0.699, 9.865], [4.622, 9.255, 15.378], [3.913, 1.186, 6.558], [8.057, 6.873, 11.133], [6.685, 4.341, 9.723], [1.382, 3.958, 13.508], [1.717, 6.416, 12.342], [9.46, 9.825, 6.34], [3.932, 6.915, 8.932], [7.665, 1.368, 8.172], [1.809, 9.397, 6.081], [8.131, 7.751, 9.773], [6.841, 5.403, 7.063], [6.835, 9.361, 8.09], [7.512, 9.758, 11.433], [0.283, 1.607, 10.349], [6.793, 7.977, 8.946], [0.389, 10.054, 5.556], [3.007, 0.001, 5.849], [4.472, 0.679, 12.18], [3.948, 2.685, 5.84], [3.773, 5.289, 9.034], [1.074, 7.456, 8.285], [0.328, 6.162, 5.519], [9.141, 1.09, 8.846], [9.542, 6.713, 6.397], [5.452, 1.872, 12.568], [3.537, 4.511, 7.613], [3.891, 1.114, 10.706], [3.357, 0.701, 13.423], [0.621, 2.344, 11.698], [3.166, 1.264, 8.004], [1.465, 8.93, 7.644], [9.971, 10.379, 12.8], [3.701, 7.602, 11.472], [2.218, 7.992, 5.319], [9.383, 3.835, 13.106], [6.754, 2.692, 12.134], [8.254, 5.712, 6.284], [7.775, 8.769, 16.645], [6.946, 0.243, 7.22], [0.225, 3.772, 12.341], [9.664, 9.049, 23.948], [2.66, 2.552, 22.379], [7.909, 4.956, 24.375], [7.912, 1.141, 22.86], [9.658, 2.554, 22.376], [4.411, 1.141, 22.863], [4.323, 5.565, 18.753], [7.951, 1.355, 20.766], [2.66, 7.799, 22.363], [0.912, 10.193, 24.38], [7.773, 4.159, 17.219], [7.915, 10.198, 24.381], [9.662, 5.272, 22.56], [6.162, 9.05, 23.952], [6.16, 10.526, 22.571], [0.913, 6.387, 22.843], [8.297, 3.688, 19.993], [0.853, 6.654, 20.661], [4.408, 10.197, 24.386], [2.636, 6.897, 18.778], [9.667, 7.8, 22.36], [2.662, 3.805, 23.961], [6.161, 3.808, 23.956], [7.91, 2.512, 24.332], [2.491, 2.662, 20.334], [9.66, 3.806, 23.958], [9.663, 10.526, 22.564], [2.447, 4.447, 17.671], [4.257, 0.364, 18.774], [5.704, 8.075, 16.65], [4.413, 2.51, 24.336], [3.181, 4.486, 20.013], [7.854, 5.423, 19.077], [0.912, 1.14, 22.858], [9.754, 2.197, 20.148], [0.586, 9.181, 20.055], [0.912, 7.751, 24.319], [9.4, 8.226, 20.394], [0.912, 4.95, 24.376], [1.212, 5.326, 19.127], [2.472, 8.586, 13.672], [4.575, 6.722, 20.576], [6.162, 5.273, 22.555], [7.914, 7.757, 24.314], [6.157, 2.552, 22.376], [2.664, 5.27, 22.562], [2.396, 8.329, 20.141], [7.912, 6.39, 22.841], [1.82, 5.925, 15.408], [4.413, 4.954, 24.377], [7.978, 6.518, 20.732], [2.661, 9.048, 23.951], [0.991, 1.309, 20.819], [5.926, 8.236, 20.133], [0.907, 2.507, 24.333], [6.168, 6.859, 18.408], [6.581, 2.297, 15.712], [2.552, 9.813, 18.49], [6.164, 7.803, 22.362], [4.254, 9.406, 20.374], [0.716, 3.691, 20.148], [10.182, 1.313, 18.414], [8.214, 6.008, 13.853], [0.269, 4.814, 11.091], [4.415, 7.756, 24.314], [7.697, 9.151, 20.339], [6.474, 2.67, 20.298], [2.662, 10.524, 22.567], [4.219, 1.492, 16.78], [4.454, 1.637, 20.503], [4.412, 6.389, 22.842], [0.939, 10.675, 17.451], [6.774, 6.774, 13.55], [1.401, 4.158, 15.215], [7.796, 6.311, 15.284], [9.36, 7.074, 13.446], [10.35, 4.178, 15.803], [2.193, 10.326, 15.748], [9.332, 4.763, 16.878], [4.906, 3.922, 17.316], [8.13, 4.543, 13.309], [9.178, 7.924, 16.963], [6.436, 2.985, 17.115], [6.26, 8.927, 11.684], [0.097, 8.823, 17.246], [3.246, 9.888, 14.571], [1.863, 2.516, 15.926], [10.153, 0.302, 15.669], [9.527, 9.883, 14.418], [5.501, 9.367, 18.195], [5.045, 9.697, 12.247], [6.468, 7.014, 15.054], [4.254, 6.529, 16.59], [7.623, 5.408, 10.534], [7.907, 10.235, 14.012], [9.678, 8.13, 14.588], [9.895, 5.082, 18.307], [8.866, 6.263, 16.338], [3.919, 6.441, 13.903], [6.26, 1.791, 18.471], [2.65, 1.889, 18.465], [8.948, 7.374, 18.581], [3.305, 2.914, 16.87], [6.01, 4.503, 19.541], [3.491, 4.17, 15.296]]}, "run_times": ["melt and quench of 2 cells with the learned potential PET-MAD, 64 runs (177 atoms): 2,160 to 5,797 s each on 4 vCPUs (AMD EPYC, Intel Xeon).", "r²SCAN relaxation, 128 runs (177 atoms): 133 to 955 s each on 16 vCPUs (AMD EPYC, Intel Xeon).", "HSE06 single point, 4 runs (177 atoms): 702 to 1,275 s each on 16 vCPUs (AMD EPYC, Intel Xeon)."]}